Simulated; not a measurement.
{"formula": "ErCuW2O8", "space_group": "P-1", "property": "refractive index and optical absorption", "method": {"name": "r²SCAN by independent particles, moved to HSE06's gap, without excitons, local fields, phonons or spin–orbit coupling", "program": "our DFT code"}, "notes": ["If p, d or f levels of W form a band edge, spin–orbit coupling mixes them, which can brighten a weak or forbidden transition, though not one that parity forbids, and can shrink the spread between polarisations. The 4f electrons of Er are held in the core, so every transition from or to them is missing, and the real crystal can absorb light below these onsets.", "The onsets share the error of HSE06's gap. In our tests on 25 oxides of early transition metals to which it gave 2 to 4 eV, HSE06 missed the measured gap, mostly an edge of absorption, by 0.4 eV on average, and was usually too wide.", "Coordinates of k are in the reciprocal axes of the conventional cell.", "The remaining notes are on the crystal's structure and ground state.", "Er is calculated as trivalent, with its 4f electrons held in the core, so their moment and levels are left out. Its PAW file is pslibrary's, regenerated with an added f projector that was set by agreement with VASP.", "r²SCAN binds monovalent Cu in oxides too weakly against divalent Cu and the metal, by about 0.1 eV for each Cu atom in our test against measurement. So it makes Cu₂O unstable against CuO and Cu, though the real one is stable.", "r²SCAN puts Cu's and Ag's filled d levels too high, so such a compound's gap is typically 0.8 to 1.5 eV too narrow, and can close.", "The ground state's values with spin–orbit coupling are our DFT code's without it, plus the changes that VASP finds in r²SCAN, since our DFT code can't add it with our PAW files that hold 4f electrons in the core."], "caution": "The crystal's structure or ground state is in some doubt; see the notes after the results.", "values": {"refractive_index_at_long_wavelengths": 2.25, "electronic_permittivity": 5.05, "refractive_index_at_589_nm": 2.4, "refractive_index_at_589_nm_by_polarisation": {"at 8° from c": 2.15, "nearly perpendicular to the bc plane": 2.44, "at 28° from b": 2.6}, "birefringence_at_long_wavelengths": 0.31, "birefringence_at_589_nm": 0.454, "abbe_number": null, "onset_of_direct_absorption_at_1_per_μm_eV": 2.55, "onset_above_band_gap_eV": 0.2, "onset_of_direct_absorption_at_10_per_μm_eV": 3.03, "direct_absorption_at_589_nm_per_μm": 0, "efficiency_of_an_ideal_solar_cell_0.5_μm_thick_by_direct_absorption_percent": 10.1}, "structure": {"cell": {"a": 5, "b": 5.997, "c": 5.982, "alpha": 109.71, "beta": 91.67, "gamma": 113.66}, "sites": [["Er", "1a", 0, 0, 0], ["Cu", "1f", 0.5, 0, 0.5], ["W", "2i", 0.2437, 0.4808, 0.6731], ["O", "2i", 0.0054, 0.2538, 0.7901], ["O", "2i", 0.0334, 0.6953, 0.6705], ["O", "2i", 0.4554, 0.2955, 0.525], ["O", "2i", 0.4869, 0.2628, 0.0689]], "relaxed_in": "r²SCAN", "starting_structure": "a calculated one from the Materials Project"}, "ground_state": {"method": "r²SCAN", "program": "our DFT code", "energy_above_hull_meV_per_atom": 23, "magnetic_order_without_4f_moments": "none"}, "notes_on_the_results": {"notes": ["Every transition is moved up by 1.06 eV, which makes the least direct gap 2.54 eV, as in HSE06. The band gap in HSE06 is 2.34 eV, and without phonons nothing is absorbed between the two.", "The transition across r²SCAN's least direct gap, at the zone-boundary point k = (0, 0.5, −0.5), is weak: its Kane energy 2|p|²/m is 0.09 eV, as a mean over polarisations. No transition at that point up to 3.0 eV higher has a mean Kane energy of 1 eV.", "Some polarisation reaches 1 per μm at 2.54 eV, and at 2.87 eV all of them do, a spread of 0.33 eV. The first polarisation lies at 53° from b and the last at 23° from c, 84° apart.", "Up to 10 eV, the mean ε₂, smoothed, has peaks of 4.3 at 3.7 eV and 7.2 at 6.7 eV.", "The mean index rises by 0.2474 from 656 to 486 nm, for an Abbe number of 5.7, which doesn't count, since the crystal absorbs at or near those wavelengths.", "Sunlight (AM1.5G) offers 8.3 mA/cm² above the band gap of 2.34 eV, of which a film 500 nm thick on a mirror, with no reflection at its front, absorbs 5.4 by direct transitions. With only the radiative loss of a perfect absorber with that gap, a film's efficiency would be 10.1%.", "The remaining notes are on the crystal's structure and ground state.", "Another structure of this formula, one from the Materials Project in space group P2/c, lies 9 meV per atom below the crystal."], "on_the_method": {"known_error": "We have no test with 4f electrons held in the core, and in our tests on 54 other crystals with direct gaps over 1.2 eV, it missed the refractive index measured below the gap by 3% on average."}}, "run_times": {"this_property": ["Our DFT code, HSE06 single point with band energies (12 atoms, 120 k-points, bands at 6 k-points): 5.6 min on 16 vCPUs (AMD EPYC).", "Our DFT code, r²SCAN single point with independent-particle optics, 2 runs (12 atoms, 120 k-points): 31 s (1 k-point for the optics, 31 empty bands) and 8.0 min (50 empty bands) on 4 vCPUs (AMD EPYC).", "Together these used 2.1 vCPU-hours."]}}